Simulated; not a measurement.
{"formula": "RbNaS", "space_group": "P4/nmm", "property": "point defect", "of": {"defect": "interstitial Na"}, "method": {"name": "HSE06 supercell at one k-point, with the atoms held where r²SCAN+rVV10 left them after a search in PBEsol, and corrected for its size", "program": "VASP 6.6.1, with our DFT code for the band gap and the permittivities, and pydefect 0.10.1 for the correction"}, "notes": ["Charges from +1 to −1 were calculated, in a supercell of 48 atoms whose images lie 12.0 Å apart. There, at one mean-value k-point, away from Γ, VASP relaxed seven defect structures with PBEsol, and then, with r²SCAN+rVV10, the best at each charge that the defect held. A relaxation stops, often at its first step in the second functional, once it is predicted to gain under 4 meV more in the first or 8 meV in the second, and that gain is counted. One that runs out of steps may have up to 50 meV left. The size correction (after Kumagai and Oba) uses a static permittivity of 6.9 to 7.6 by axis.", "Only its likeliest places were calculated, so a lower one may have been missed. Only the nearest neighbours are listed, so longer bonds may be left out.", "The remaining notes are on the crystal's structure and ground state.", "The gap in r²SCAN+rVV10 is typically 20 to 30% too narrow, by our tests."], "caution": "Some of these results are doubtful; see the notes after them.", "values": {"host_band_gap_eV": 3.46, "stable_charges": [1, 0], "transition_levels": [{"charges": "+1/0", "above_valence_band_eV": 3.39, "below_conduction_band_eV": 0.08, "kind": "shallow donor"}]}, "structure": {"origin_choice": 2, "cell": {"a": 4.664, "c": 7.508}, "sites": [["Rb", "2c", 0.25, 0.25, 0.3509], ["Na", "2a", 0.75, 0.25, 0], ["S", "2c", 0.25, 0.25, 0.7943]], "relaxed_in": "r²SCAN+rVV10", "starting_structure": "a measured one from the Crystallography Open Database"}, "ground_state": {"method": "r²SCAN+rVV10", "program": "our DFT code", "energy_above_hull_meV_per_atom": 0, "magnetic_order": "none"}, "notes_on_the_results": {"notes": ["VASP then ran HSE06 on three of the defect's structures and on the perfect cell, with the atoms held. Those are the states that were stable in r²SCAN or might become so, and the hybrid hasn't tested any other charge. The valence-band top is the perfect cell's highest level, moved by r²SCAN's step from its k-point to the true top, and the gap of 3.5 eV is HSE06's by our DFT code.", "As the Fermi level rises through the gap, the defect's charge goes from +1 to 0. (+1/0) is shallow: no deeper state of its electron was found, and a hydrogen-like model with a calculated band mass of 0.3 free-electron masses binds it by roughly 0.076 eV. No negative state was found to be stable in the gap.", "Counting from the valence-band top, the study from r²SCAN+rVV10's energies, in the same gap, has (+1/0) shallow, about 0.076 eV from the conduction-band bottom by a hydrogen-like model.", "At a charge of +1, it has 4 S at 2.97 Å and 4 Rb at 3.01 Å.", "These further numbers aren't settled. Another state at a charge of 0 isn't counted, since some of the charge is in a band. If it is counted, then by HSE06's own states, at +1 and 0, (+1/0) lies 0.07 eV inside the conduction band. The energy of so spread an electron depends on the cell. At its one k-point, the perfect crystal's lowest empty level lies 0.53 eV above the conduction-band bottom, and the electron gains up to 0.10 eV by exchange with itself.", "A shallow level's depth isn't the hybrid's own, since the model takes its mass and permittivity from the study in r²SCAN. HSE06 often makes so wide a gap too narrow, by a few tenths of an eV or, in the widest, by over 2 eV, so levels may lie further from one edge or both than is given, and one just inside the true gap may be missed.", "The remaining notes are on the crystal's structure and ground state.", "Learned potentials relaxed some other structures of this formula and put them higher, and DFT didn't calculate them, so one may still be lower."], "on_the_method": {"known_error": "This sort of defect wasn't checked systematically, but donors' levels deeper than 0.1 eV were 0.3 eV from measured ones on average, and anion vacancies' 0.5 eV."}}, "run_times": {"this_property": ["Our DFT code, r²SCAN single point, 2 runs (6 atoms): 6 s (75 k-points) and 9 s (256 k-points) on 4 vCPUs (AMD EPYC).", "Our DFT code, r²SCAN single point with band energies, 3 runs (6 atoms, 75 k-points): from 4 s (bands at 5 k-points) to 10 s (bands at 63 k-points) on 4 vCPUs (AMD EPYC), summing to 22 s.", "Our DFT code, HSE06 single point (6 atoms, 32 k-points): 8 s on 16 vCPUs (Intel Xeon).", "Our DFT code, r²SCAN single point with band energies (6 atoms, 128 k-points, bands at 4 k-points): 5 s on 4 vCPUs (Intel Xeon).", "Our DFT code, r²SCAN DFPT Γ-point phonons, permittivity and Born charges with their ground state (6 atoms, 75 k-points, further k-points of its own for the field's response): 22 s on 4 vCPUs (Intel Xeon).", "pydefect, finite-size charge corrections, 8 runs: 2 to 3 s each on 4 vCPUs, summing to 20 s.", "Its runs, timed or not, include those on the perfect crystal, and the semilocal search for the defect's structures."]}}